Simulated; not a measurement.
{"formula": "BaZnOS", "space_group": "Cmcm", "property": "Seebeck coefficient against doping and temperature", "of": {"carriers": "electrons"}, "method": {"name": "Boltzmann equation at a constant relaxation time, on r²SCAN's bands with spin–orbit coupling", "program": "The DFT code and BoltzTraP2 26.3.1"}, "notes": ["BoltzTraP2 interpolated the bands from 185 k-points that symmetry leaves distinct, and misses further points near the edges by about 1 meV.", "Each mass is that of one parabolic band with as many electrons and the same conductivity or Seebeck coefficient.", "The values without an axis are for grains of all orientations side by side.", "While one sign of carrier conducts, the coefficient depends on how the relaxation time changes with energy, and not on its length. The second set of values has scattering in proportion to the density of states, which in doped crystals missed measurements by more, nearly always falling short, and sometimes had the wrong sign.", "Doping only moves the Fermi level in the static crystal's bands, which is crude at 10²¹ per cm³. Phonon drag and polarons are left out, and whether the crystal can be so doped or so heated isn't calculated.", "The remaining notes are on the crystal's structure and ground state.", "The gap in r²SCAN is typically 20 to 30% too narrow, by our tests."], "caution": "Some of these results are doubtful; see the notes after them.", "structure": {"cell": {"a": 3.954, "b": 12.904, "c": 6.124}, "sites": [["Ba", "4c", 0, 0.3926, 0.25], ["Zn", "4c", 0, 0.0971, 0.25], ["O", "4a", 0, 0, 0], ["S", "4c", 0, 0.6918, 0.25]], "relaxed_in": "r²SCAN", "starting_structure": "a measured one from the Crystallography Open Database"}, "values": {"net_doping_per_cm3": [1e+18, 1e+19, 1e+20, 1e+21], "seebeck_coefficient_microvolt_per_K": {"300 K": [-408, -217, -72, null], "600 K": [-501, -305, -133, null], "900 K": [-561, -364, -183, null]}, "seebeck_coefficient_with_scattering_by_density_of_states_microvolt_per_K": {"300 K": [-358, -173, -45, null], "600 K": [-448, -254, -87, null], "900 K": [-500, -304, -124, null]}, "seebeck_coefficient_by_axis_microvolt_per_K": {"a": {"300 K": [-408, -217, -73, null], "600 K": [-502, -307, -135, null], "900 K": [-563, -367, -186, null]}, "b": {"300 K": [-408, -218, -72, null], "600 K": [-502, -307, -134, null], "900 K": [-560, -363, -180, null]}, "c": {"300 K": [-404, -213, -67, null], "600 K": [-493, -298, -125, null], "900 K": [-551, -355, -174, null]}}, "conductivity_over_relaxation_time_1e18_per_ohm_m_s": {"300 K": [0.064, 0.63, 6.1, null], "600 K": [0.062, 0.62, 6.0, null], "900 K": [0.061, 0.6, 5.9, null]}, "conductivity_over_relaxation_time_by_axis_1e18_per_ohm_m_s": {"a": {"300 K": [0.11, 1.1, 11, null], "600 K": [0.11, 1.1, 11, null], "900 K": [0.11, 1.1, 11, null]}, "b": {"300 K": [0.049, 0.49, 4.7, null], "600 K": [0.048, 0.48, 4.7, null], "900 K": [0.047, 0.47, 4.6, null]}, "c": {"300 K": [0.028, 0.28, 2.5, null], "600 K": [0.026, 0.26, 2.4, null], "900 K": [0.025, 0.25, 2.3, null]}}, "fermi_level_above_the_conduction_band_bottom_eV": {"300 K": [-0.06, 0.01, 0.15, null], "600 K": [-0.17, -0.04, 0.13, null], "900 K": [-0.31, -0.12, 0.1, null]}, "conductivity_mass_in_electron_masses": {"300 K": [0.44, 0.44, 0.46, null], "600 K": [0.45, 0.46, 0.47, null], "900 K": [0.47, 0.47, 0.48, null]}, "seebeck_mass_in_electron_masses": {"300 K": [0.51, 0.51, 0.53, null], "600 K": [0.53, 0.53, 0.56, null], "900 K": [0.56, 0.56, 0.59, null]}, "highest_power_factor_over_relaxation_time_1e10_W_per_m_K2_s": {"300 K": 3.5, "600 K": 12, "900 K": 24}, "doping_at_that_power_factor_per_cm3": {"300 K": 3e+19, "600 K": 5e+20, "900 K": 5e+20}, "seebeck_coefficient_at_that_power_factor_microvolt_per_K": {"300 K": -131, "600 K": -68, "900 K": -97}, "with_a_coefficient_of_at_least_100_microvolt_per_K": {"highest_power_factor_over_relaxation_time_1e10_W_per_m_K2_s": {"600 K": 11, "900 K": 24}, "doping_at_that_power_factor_per_cm3": {"600 K": 2e+20, "900 K": 4e+20}, "seebeck_coefficient_at_that_power_factor_microvolt_per_K": {"600 K": -101, "900 K": -100}}, "gap_of_these_bands_eV": 2.68}, "ground_state": {"method": "r²SCAN", "program": "dft", "energy_above_hull_meV_per_atom": 0, "magnetic_order": "none"}, "notes_on_the_results": {"notes": ["The bands have a gap of 2.68 eV, against a gap of 2.69 eV without spin–orbit coupling.", "Within 0.3 eV of their bottom, the conduction bands have minima at the zone-boundary point k = (0, 1, 0) (one valley) and at Γ (one valley, 0.28 eV higher). Here k is in the reciprocal axes of the conventional cell. Valleys with a barrier of under 15 meV between them count as one.", "A null Seebeck coefficient at one doping is where the Fermi level would lie over 0.5 eV beyond the gap, which wasn't calculated.", "The highest power factor is sought among the dopings of 10¹⁷ to 10²¹ per cm³ that give the coefficient the carriers' own sign, and leave the Fermi level within 0.5 eV of the gap. At 600 and 900 K its coefficient is under 100 μV/K in size, so the carriers' own conduction of heat would leave a poor thermoelectric."], "on_the_method": {"known_error": "In our only tests with gaps over 1 eV in r²SCAN, on three oxides and TiCoSb, whose gaps reach 2.2 eV, it fell short of all 14 measured coefficients, typically by a third."}}, "run_times": {"this_property": ["r²SCAN+SOC single point with band energies, 3 runs (8 atoms, 60 k-points): from 12 s (bands at 56 k-points) to 17 s (bands at 95 k-points) on 16 vCPUs (AMD EPYC), summing to 41 s.", "BoltzTraP2, band interpolation and Boltzmann transport (8 atoms, 7 bands, 185 irreducible k-points): 5 s on 4 vCPUs (AMD EPYC).", "BoltzTraP2, band interpolation and search for valleys (8 atoms, 7 bands, 185 irreducible k-points): 3 s on 4 vCPUs (AMD EPYC).", "Together these used 11 vCPU-minutes."]}}